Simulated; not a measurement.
{"formula": "GaBr3", "space_group": "P2_1/c", "property": "relaxed structure and ground state", "method": {"name": "LAK", "program": "VASP 6.6.1", "in_general": "The crystal is relaxed with density functional theory in VASP, a plane-wave PAW code, using LAK, a meta-GGA functional, with spin. DFT starts from a learned potential's guess (PET-MAD or PET-OMat) where that lies near the starting structure, and from the starting structure too where the guess goes far. A few collinear magnetic orders are tried wherever a moment survives, and the relaxation keeps the starting symmetry unless such an order lowers it. All this is at 0 K, for perfectly ordered crystals, without zero-point energy, spin–orbit coupling, a Hubbard U or long-range dispersion forces. VASP gives the energies, forces and stresses, and our own optimiser moves the atoms and the cell, with the stress corrected for the finite cutoff."}, "values": {"volume_Å3_per_atom": 32.86, "density_g_per_cm3": 3.91, "formation_energy_eV_per_atom": -0.951, "band_gap_eV": 3.8, "least_direct_gap_eV": 3.81, "magnetic_order": "none"}, "structure": {"cell": {"a": 8.912, "b": 5.614, "c": 11.032, "beta": 107.73}, "sites": [["Ga", "4e", 0.2031, 0.0041, 0.0517], ["Br", "4e", 0.0025, 0.7246, 0.3844], ["Br", "4e", 0.3312, 0.2445, 0.4533], ["Br", "4e", 0.3325, 0.747, 0.7126]], "relaxed_in": "LAK", "starting_structure": "a measured one from the Crystallography Open Database", "before_relaxation": {"space_group": "P2_1/c", "cell": {"a": 8.874, "b": 5.637, "c": 11.006, "beta": 107.81}, "sites": [["Ga", "4e", 0.2005, 0.0022, 0.0496], ["Br", "4e", 0.0014, 0.7233, 0.385], ["Br", "4e", 0.3276, 0.2485, 0.4531], ["Br", "4e", 0.3297, 0.7439, 0.7096]]}}, "measured": ["Measured at an unlisted temperature: a = 8.874 Å, b = 5.637 Å, c = 11.006 Å and β = 107.81° (Zeitschrift für Kristallographie 219, 88, 2004; COD 8103998). The relaxed volume is 0.3% larger. In the measured cell, the relaxed fractional coordinates put every atom within 0.04 Å of its measured place."], "notes_on_the_results": {"notes": ["Relaxed GaBr₃: space group P2_1/c, 16 atoms in the primitive cell, 32.86 Å³ per atom, 3.91 g/cm³", "Neighbours: Ga has 4 Br (2 at 2.29, 1 at 2.48 and 1 at 2.50 Å) [GaBr₄ tetrahedron, angles 92 to 123°]. Br1 has 2 Ga at 2.48 and 2.50 Å (88° apart). Br2 has 1 Ga at 2.29 Å. Br3 has 1 Ga at 2.29 Å. The shortest Ga–Ga distance is 3.45 Å.", "The strongest bonds, judged by their lengths, form separate Ga₂Br₆ groups, and the shortest contact between those is Br–Br at 3.83 Å.", "Formation energy: −0.951 eV per atom, from α-Ga (space group Cmce) and solid Br₂ (space group Cmce).", "Magnetism: no moments survive from a start with parallel spins.", "Band gap (LAK): 3.80 eV, indirect, from a point near k = (0.28, 0.33, 0.37) to Γ. The least direct gap is 3.81 eV, at Γ. Here k is in the reciprocal axes of the conventional cell."]}, "run_times": {"this_calculation": ["VASP, LAK single point (16 atoms, 12 k-points, spin-polarised, light settings): 17 min on 4 vCPUs (AMD EPYC).", "The learned potential PET-OMat, finite-difference Hessian to precondition DFT's relaxation, 2 runs (16 atoms): 9 to 10 s each on 4 vCPUs (AMD EPYC).", "VASP, LAK relaxation, 2 runs (16 atoms): 20 min (36 k-points, 10 steps) and 34 min (12 k-points, 13 steps) on 16 vCPUs (AMD EPYC).", "VASP, LAK single point with band energies (16 atoms, 24 k-points, bands at 102 k-points): 8.8 min on 16 vCPUs (AMD EPYC).", "Together these used 18 vCPU-hours."]}}